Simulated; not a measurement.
{"formula": "K2BaHgCl6", "space_group": "R3", "property": "effective masses", "method": {"name": "r²SCAN+rVV10 without spin–orbit coupling or phonons, as the bare bands' conductivity masses, averaged over each edge's carriers at 300 K", "program": "The DFT code and BoltzTraP2 26.3.1", "known_error": "We have no test on bands as narrow as its holes', whose masses depend strongly on the functional, and whose real carriers often hop as small polarons, while in our tests the electrons' masses of 12 semiconductors were 8% off HSE06's."}, "notes": ["A carrier's mass is the harmonic mean over directions.", "The distance to the next band is the least at one k-point, among the states within 0.1 eV of the edge.", "Spin–orbit coupling on its heavy atoms can change the masses markedly.", "Coordinates of k are in the reciprocal axes of the conventional cell.", "The remaining notes are on the crystal's structure and ground state.", "The gap of a halide in r²SCAN+rVV10 is typically 25 to 35% too narrow, by our tests."], "structure": {"cell": {"a": 7.619, "c": 19.016}, "sites": [["K", "3a", 0, 0, 0], ["K", "3a", 0, 0, 0.4974], ["Ba", "3a", 0, 0, 0.2178], ["Hg", "3a", 0, 0, 0.7139], ["Cl", "9b", 0.0065, 0.3941, 0.4492], ["Cl", "9b", 0.0713, 0.6931, 0.2897]], "relaxed_in": "r²SCAN+rVV10", "starting_structure": "a calculated one from the Alexandria database"}, "values": {"electron_mass_mₑ": 1.2, "electron_masses_by_direction_mₑ": {"in the ab plane": 1.2, "along c": 1.2}, "electron_density_of_states_mass_mₑ": 1.2, "effective_density_of_conduction_states_at_300_K_per_cm3": 3.3e+19, "conduction_bottom_at": "Γ", "distance_to_the_next_conduction_band_eV": 2.41, "hole_mass_mₑ": 3.5, "hole_masses_by_direction_mₑ": {"in the ab plane": 3.6, "along c": 3.2}, "hole_density_of_states_mass_mₑ": 14, "effective_density_of_valence_states_at_300_K_per_cm3": 1.3e+21, "valence_top_at": "near k = (0.33, 0, 0.83)", "distance_to_the_next_valence_band_eV": 0.0}, "ground_state": {"method": "r²SCAN+rVV10", "program": "dft", "energy_above_hull_meV_per_atom": 91, "magnetic_order": "none"}, "run_times": {"this_property": ["r²SCAN+rVV10 single point with band energies, 2 runs (10 atoms, 3×3×3 k-mesh): 10 s (bands at 1 k-point) and 30 s (bands at 40 k-points) on 4 vCPUs (Intel Xeon).", "r²SCAN+rVV10 single point with band energies, 4 runs (10 atoms, 3×3×3 k-mesh): from 24 s (bands at 272 k-points) to 37 s (bands at 320 k-points) on 16 vCPUs (Intel Xeon), summing to 2.0 min.", "BoltzTraP2, band interpolation and Boltzmann transport (10 atoms, 4 bands, 562 irreducible k-points): 6 s on 4 vCPUs (AMD EPYC).", "Together these used 35 vCPU-minutes."]}}